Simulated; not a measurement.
{"formula": "La3VO6", "space_group": "Cmc2_1", "property": "band gap and magnetic moments under pressure", "method": {"name": "r²SCAN+U (U = 1 eV on V), from cells of slightly less and more volume with the shape and atoms relaxed, at 0 K", "program": "dft", "known_error": "In our tests of r²SCAN on nine mostly stiff crystals without moments, the gap's dE/d ln V was on average 1.0 eV from the measured one and its dE/dP 7 meV per GPa, though a soft crystal's error per GPa can be many times that, and those tests say nothing of a magnet's slopes."}, "notes": ["The remaining notes are on the crystal's structure and ground state.", "In our tests on oxides, the gap in r²SCAN with a U missed measured ones by 0.5 eV on average, and was about as often too wide as too narrow.", "r²SCAN+U can choose the wrong magnetic order, or give one to a crystal that really has none."], "caution": "The crystal's structure or ground state is in some doubt; see the notes after the results.", "values": {"gap_slope_with_pressure_meV_per_GPa": -9.2, "gap_slope_with_log_volume_eV": 1.09, "least_direct_gap_slope_with_log_volume_eV": 1.09, "log_moment_slope_with_log_volume": 0.06, "hydrostatic_bulk_modulus_GPa": 119}, "structure": {"cell": {"a": 9.417, "b": 11.841, "c": 5.742}, "sites": [["La", "4a", 0, 0.1051, 0], ["La", "8b", 0.1945, 0.3928, 0.0368], ["V", "4a", 0, 0.3074, 0.5739], ["O", "4a", 0, 0.286, 0.2439], ["O", "4a", 0, 0.453, 0.7151], ["O", "8b", 0.1518, 0.2391, 0.7425], ["O", "8b", 0.1593, 0.012, 0.2712]], "relaxed_in": "r²SCAN+U (U = 1 eV on V)", "starting_structure": "a calculated one from the Alexandria database"}, "ground_state": {"method": "r²SCAN+U", "program": "dft", "energy_above_hull_meV_per_atom": 64, "band_gap_eV": 1.38, "magnetic_order": "ferromagnetic", "kind_of_order_is_decided_in_this_method": false}, "notes_on_the_results": {"notes": ["With 2% less and more volume (steps of 0.02 in ln V), and the shape and atoms relaxed, in the same magnetic order, the pressure changes by +2.50 and −2.25 GPa, which is a bulk modulus of 119 GPa. Each 1% of volume changes a by 0.38%, b by 0.40% and c by 0.21%.", "The r²SCAN+U gap changes by −23 meV when squeezed and by +20 meV when stretched, so dE/d ln V is 1.09 eV and dE/dP is −9.2 meV per GPa.", "The gap stays direct, so the least direct gap has nearly the same slope.", "The integral of the spin density's size, which is 0.21 μB per atom, changes by −0.12% when squeezed and by +0.13% when stretched, so d ln m/d ln V is 0.06. The net moment doesn't change.", "The remaining notes are on the crystal's structure and ground state.", "The magnetic order is undecided, since the lowest states are too close to rank with confidence.", "The gap depends on the order: in r²SCAN+U and on the same k-points, another state, with opposed spins and no net moment, has a gap that is 0.11 eV wider."]}, "run_times": {"this_property": ["r²SCAN+U relaxation in a fixed cell, 6 runs (20 atoms, 120 k-points, spin-polarised): from 48 s (3 steps) to 1.8 min (5 steps) on 16 vCPUs (AMD EPYC), summing to 8.2 min.", "r²SCAN+U single point with band energies, 3 runs (20 atoms, 120 k-points, bands at 38 k-points, spin-polarised): 40 to 57 s each on 16 vCPUs (AMD EPYC), summing to 2.4 min.", "Together these used 2.8 vCPU-hours."]}}